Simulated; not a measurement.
{"formula": "ZrFeRhIn", "space_group": "F-43m", "property": "magnetic moments under pressure", "method": {"name": "r²SCAN, from cells of slightly less and more volume with the shape and atoms relaxed, at 0 K", "program": "dft", "known_error": "In our tests of r²SCAN on three strongly magnetic metals, the net moment's fall with pressure was within 12% of the measured one in two of them, but three times too small in YFe₂, and in 29 crystals whose d ln m/d ln V was 1 or more, another meta-GGA found no magnetic order in half, and typically differed by a factor of two in the rest."}, "notes": ["The remaining notes are on the crystal's structure and ground state.", "r²SCAN puts the magnetic metals Cr, Fe and Co too low in energy beside many of their compounds, so one that has been made can seem unstable, most of all where that element is among its competing phases.", "A non-collinear magnetic order, of which none was calculated, may be lower.", "r²SCAN can give a metal moments that are too large, or that the real one lacks, and can choose the wrong order."], "caution": "Some of these results are doubtful; see the notes after them.", "structure": {"cell": {"a": 6.441}, "sites": [["Zr", "4a", 0, 0, 0], ["Fe", "4c", 0.25, 0.25, 0.25], ["Rh", "4d", 0.75, 0.75, 0.75], ["In", "4b", 0.5, 0.5, 0.5]], "relaxed_in": "r²SCAN", "starting_structure": "a calculated one from the Open Quantum Materials Database"}, "values": {"hydrostatic_bulk_modulus_GPa": 146}, "ground_state": {"method": "r²SCAN", "program": "dft", "energy_above_hull_meV_per_atom": 142, "magnetic_order": "antiferromagnetic"}, "notes_on_the_results": {"notes": ["With 2% less and more volume (steps of 0.02 in ln V), and the shape and atoms relaxed, in the same magnetic order, the pressure changes by +3.04 and −2.79 GPa, which is a bulk modulus of 146 GPa.", "The integral of the spin density's size, which is 0.83 μB per atom, changes by −2.11% when squeezed and by +1.95% when stretched, so d ln m/d ln V is 1.02.", "Its elastic constants didn't settle whether the structure is mechanically stable, and these results are for it with its symmetry kept.", "The remaining notes are on the crystal's structure and ground state.", "In its magnetic order, a distortion strains the crystal by up to 1.1%, which is averaged out in the structure that is given."]}, "run_times": {"this_property": ["r²SCAN relaxation in a fixed cell, 5 runs (8 atoms, 640 k-points, spin-polarised, 1 step): 38 to 60 s each on 16 vCPUs (Intel Xeon), summing to 3.9 min."]}}